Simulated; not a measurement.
{"formula": "Mg2Ni3Al9", "space_group": "C2/c", "property": "orbital make-up of the electronic states", "method": {"name": "r²SCAN, with Löwdin's projections of the states", "program": "our DFT code", "known_error": "In our tests on 61 crystals, our DFT code and VASP agreed within 0.05 eV on a centre and 1 point on a share nine times in ten, but another choice of orbitals often changes a share by 10 to 60% of itself, and typically moves a centre by 0.1 eV, or by 0.3 for an early metal's d and 0.7 for a metal's p."}, "notes": ["Our DFT code projects the states on free atoms' orbitals, made orthogonal by Löwdin's method, and our own script averages over energy, so counts and shares are approximate.", "A shell's centre is the mean energy of the middle 80% of its filled states, over all its element's atoms, and its marks are the means around their 10% and 90% points. Its count includes its share of the bonds, so a formally empty shell has one too.", "Energies are from the Fermi level, and states are counted down to −12 eV, or −17 for Al 3p. A shell may have gaps between its marks, so its centre is a mean and needn't be a level. Weight in a distant band can pull a mark far out, and the centre too.", "Densities of states are of both spins, and are converged to about 5%, except beside narrow peaks and in dips. Those at the Fermi level are averaged over about 0.1 eV, so beside a steep edge they take in its tail.", "The rest of the states lies in shells that aren't named, such as most elements' outer s, or in no orbital, as between the atoms. Most metals' empty p shells aren't projected on, so their neighbours' counts and shares take in part of that weight."], "structure": {"cell": {"a": 12.729, "b": 7.189, "c": 10.082, "beta": 115.28}, "sites": [["Mg", "8f", 0.176, 0.0771, 0.2479], ["Ni", "4c", 0.25, 0.25, 0], ["Ni", "8f", 0.0878, 0.2464, 0.5069], ["Al", "4e", 0, 0.3469, 0.25], ["Al", "8f", 0.0575, 0.0721, 0.9213], ["Al", "8f", 0.1015, 0.4097, 0.0539], ["Al", "8f", 0.1061, 0.3145, 0.7493], ["Al", "8f", 0.2266, 0.4127, 0.4298]], "relaxed_in": "r²SCAN", "starting_structure": "a calculated one from the Alexandria database"}, "values": {"filled_shells": {"Ni 3d": {"electrons_per_atom": 8.9, "centre_eV": -2.74, "lower_mark_eV": -4.0, "upper_mark_eV": -1.6}, "Al 3p": {"electrons_per_atom": 2.4, "centre_eV": -4.11, "lower_mark_eV": -8.3, "upper_mark_eV": -1.0}}, "states_at_the_fermi_level_per_eV_per_atom": 0.21, "mean_states_per_eV_per_atom_in_ranges_from_the_fermi_level": {"−1.5 to 0 eV": 0.33, "−0.3 to 0 eV": 0.22, "0 to 0.3 eV": 0.18, "0 to 1.5 eV": 0.3}, "shares_at_the_fermi_level_percent": {"Al 3p": 51, "Ni 3d": 18, "the rest": 31}, "states_at_the_fermi_level_per_eV_per_atom_of_its_element": {"Ni 3d": 0.17, "Al 3p": 0.17}}, "ground_state": {"method": "r²SCAN", "program": "our DFT code", "energy_above_hull_meV_per_atom": 15, "magnetic_order": "none"}, "notes_on_the_results": {"notes": ["Within 1.5 eV of the Fermi level the density of states, per eV and atom and averaged over about 0.1 eV, is highest (0.51) at the lower end of that range. Within 1.5 eV of the Fermi level it is lowest (0.17) at +0.25 eV."]}, "run_times": {"this_property": ["Our DFT code, r²SCAN single point with density of states (28 atoms, 6×6×6 k-mesh, 12×12×12 k-mesh for the density of states): 2.2 min on 16 vCPUs (AMD EPYC)."]}}